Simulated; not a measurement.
{"series": "Capture at the levels of Al_La in hexagonal La₂O₃", "what_changes": "the charge", "about": "These values are gathered from the members' own records, and the series may have further members that aren't given here. A pair of members is compared in the methods that have both. The methods disagree on it if two put it in opposite orders, each by more than any stated margin, and it's otherwise too close to tell if one is within that margin. Signs are counted likewise. A percentage is null where the mean size is within the margin. Agreement between methods doesn't show that they're right.", "quantities": [{"quantity": "the level above the valence band, in eV", "methods_and_checks": ["DFT, in supercells of 120 to 224 sites, with the screened hybrid HSE06, r²SCAN with 1/ε∞ of exact exchange (DD-r²SCAN), the middle-range hybrid HISS and plain r²SCAN. Each has its own band edges and its own curves, along the line between the two charges' minima. A small v is a vacancy. HSE06's levels passed their lab check, missing 55 measured ones, mostly in Si, Ge and GaN, by 0.13 eV on average (10% of the gap), while HISS's and r²SCAN's failed it. HSE06's differences within a host missed by 0.14 eV, nearly their own mean size, its only three in oxides were about 0.4 eV too shallow, and no gate oxide or silicon nitride was checked."], "members": [{"member": "(+1/0)", "note": "Its own record has further notes.", "HSE06": 0.7, "DD-r²SCAN": 1.25, "HISS": 1.26, "r²SCAN": 0.09}, {"member": "(0/-1)", "note": "Its own record has further notes. The carrier lies on a few of the host's atoms, with much of it far from the defect. So this is probably the host's own polaron, held at most by the defect's charge and strain.", "HSE06": 4.81, "DD-r²SCAN": 5.32, "HISS": 5.47, "r²SCAN": 4.05}], "agreement": {"margin": 0.03, "all methods": {"on_each_member's_sign": {"agree": 2, "disagree": 0}, "on_each_pair's_order": {"disagree": 0}}, "DD-r²SCAN against HSE06": {"on_each_member's_sign": {"agree": 2, "disagree": 0}, "on_each_pair's_order": {"disagree": 0}, "mean_difference": 0.53, "mean_absolute_difference_as_percent_of_the_mean_size": 19.2}, "HISS against HSE06": {"on_each_member's_sign": {"agree": 2, "disagree": 0}, "on_each_pair's_order": {"disagree": 0}, "mean_difference": 0.61, "mean_absolute_difference_as_percent_of_the_mean_size": 22.1, "mean_absolute_difference_in_changes_between_members_as_percent_of_their_mean_size": 2.4}, "r²SCAN against HSE06": {"on_each_member's_sign": {"agree": 2, "disagree": 0}, "on_each_pair's_order": {"disagree": 0}, "mean_difference": -0.685, "mean_absolute_difference_as_percent_of_the_mean_size": 24.9, "mean_absolute_difference_in_changes_between_members_as_percent_of_their_mean_size": 3.6}}}, {"quantity": "the mean of the two charges' relaxation energies, in eV", "methods_and_checks": ["DFT, in supercells of 120 to 224 sites, with the screened hybrid HSE06, r²SCAN with 1/ε∞ of exact exchange (DD-r²SCAN), the middle-range hybrid HISS and plain r²SCAN. Each has its own band edges and its own curves, along the line between the two charges' minima. A small v is a vacancy. These missed their lab check: 20 in HSE06, mostly in GaN, were too large by 0.17 eV on average (53% of their mean), as an offset and not a factor, though changes within a host were good to 28%."], "members": [{"member": "(+1/0)", "note": "Its own record has further notes. HSE06's and r²SCAN's rest on an extended curve.", "HSE06": 1.09, "DD-r²SCAN": 1.15, "HISS": 1.22}, {"member": "(0/-1)", "note": "Its own record has further notes. The carrier lies on a few of the host's atoms, with much of it far from the defect. So this is probably the host's own polaron, held at most by the defect's charge and strain. HSE06's, DD-r²SCAN's, HISS's and r²SCAN's rest on an extended curve.", "HSE06": 0.97, "DD-r²SCAN": 1.03, "HISS": 1.03, "r²SCAN": 0.87}]}, {"quantity": "the classical barrier to capturing an electron, in eV, where the level is in the gap and the curves give one under 2.5", "methods_and_checks": ["DFT, in supercells of 120 to 224 sites, with the screened hybrid HSE06, r²SCAN with 1/ε∞ of exact exchange (DD-r²SCAN), the middle-range hybrid HISS and plain r²SCAN. Each has its own band edges and its own curves, along the line between the two charges' minima. A small v is a vacancy. These missed their lab check: half of 16 in HSE06 were 0.12 to 2.3 eV where the measured activation energy is under 0.09, so a high one doesn't show that the real capture is slow."], "members": [{"member": "(+1/0)", "note": "Its own record has further notes. HSE06's is over 2.5."}, {"member": "(0/-1)", "note": "Its own record has further notes. The carrier lies on a few of the host's atoms, with much of it far from the defect. So this is probably the host's own polaron, held at most by the defect's charge and strain. DD-r²SCAN's and r²SCAN's rest on an extended curve.", "HSE06": 0.07, "DD-r²SCAN": 0.02, "HISS": 0.09}]}]}